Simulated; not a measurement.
{"property": "capture of carriers at a defect's level", "host": "Hf₀.₅Zr₀.₅O₂ in hafnia's polar orthorhombic form, with Hf and Zr in alternate (001) planes", "formula": "HfZrO4", "space_group": "Pc", "defect": "Ga on a site of Hf next to Ga on a site of Hf", "symbol": "Ga_Hf–Ga_Hf", "level": "(0/-1)", "series": ["Capture at the levels of Ga_Hf–Ga_Hf in Hf₀.₅Zr₀.₅O₂ in hafnia's polar orthorhombic form, with Hf and Zr in alternate (001) planes", "Capture at the (0/-1) level of Ga_Hf in Hf₀.₅Zr₀.₅O₂ in hafnia's polar orthorhombic form, with Hf and Zr in alternate (001) planes, alone and with a neighbouring defect"], "method": "Every value is calculated by DFT, and not measured, in our plane-wave PAW DFT code. Each is under its method's name: the screened hybrid HSE06; DD-r²SCAN, which is r²SCAN with a share of 1/ε∞ = 0.205 of unscreened exact exchange; the middle-range hybrid HISS; or plain r²SCAN, whose gap is too narrow. The cell has 144 sites, on r²SCAN's lattice, with one mean-value k-point and smooth cutoffs centred on 510 eV (HSE06 and HISS) and 540 eV (DD-r²SCAN and r²SCAN). Each charge's start came from a search of many sites, shapes and spins in r²SCAN and HSE06, on an earlier build. HSE06 relaxed those starts. To find two states that a downhill path joins, one charge's structure is then given the other charge and relaxed. Each method relaxed both states at those spins, and followed each along the line through the minima, with closed shells kept unpolarised. Lower electronic states were searched for at both minima's structures, and not at the other points. The points take a looser SCF tolerance than the default, which moved a test's energy by under 0.2 meV. Where the carrier leaves its orbital on the defect, the difference of the two curves is extended as a straight line. Levels have Kumagai and Oba's correction (Phys. Rev. B 89, 195205), and count from that method's own band edges. The ions beyond the cell are added, as a second vibration that a point charge displaces, to the relaxation energies, Huang–Rhys factors, light, barriers and cross-sections. Cross-sections follow Alkauskas, Yan and Van de Walle (Phys. Rev. B 90, 075202), on each method's anharmonic curves. All take HSE06's electron–phonon coupling with the bands within 26 meV of the edge, uncorrected for the cell's charge, and a point charge's Sommerfeld factor at HSE06's harmonic mean mass. That analysis is by our own code. There is no spin–orbit coupling, dispersion term, vibrational entropy or narrowing of the gap by vibrations.", "lab_check": {"result": "This kind missed most of the marks that were set before it was compared with measurements. Only its levels passed. The figures are HSE06's, mostly for Si, Ge and GaN, and no gate oxide or silicon nitride was checked.", "levels": "Passed in HSE06 and DD-r²SCAN, and missed in the other two. 55 of 57 were found, and missed by 0.13 eV on average (10% of the gap), and by up to 0.67. DD-r²SCAN's missed by 0.13, HISS's by 0.18 and r²SCAN's by 0.28. Differences within a host missed by 0.14 eV, which is 90% of their mean size, though those over 0.2 eV had the right sign in 93% of pairs. The only three in oxides (Ga₂O₃ and ZnO) were all about 0.4 eV too shallow (34 to 71% of their depth). HSE06's gaps of GaN and AlN are 8% too narrow, and the other hybrids' 5 to 16% too wide. Oxides' gaps may be further off.", "relaxation_energies": "Missed. 20 were too large by 0.17 eV on average (53% of the measured mean), as an offset and not a factor, and the other hybrids' were larger still. In GaN about 0.07 eV of that comes from how the measured ones are defined. Changes within a host were good to 28%, and those over 0.1 eV had the right sign in 96% of pairs. Ten phonon energies were 37% too low, largely as they leave out the ions beyond the cell.", "light": "Missed. All 16 energies were too low, by 0.45 eV on average (17%; DD-r²SCAN's missed by 12% and HISS's by 11%) and by up to 1.3 in ZnO, though changes over 0.2 eV within a host all had the right sign. Ten widths in GaN were within 11% on average, but their order was unreliable.", "cross_sections": "Missed badly. 30 of 44 got a value. The 16 that release under three times their relaxation energy were off by a median factor of 10, and by up to 10⁵. The other 14 were off by a median factor of about 6,000, and by up to 10¹⁰ or more, nearly all too low, as were all 7 at attractive centres.", "barriers": "Missed. The cross-sections' own had a value for only 11, which missed by 0.02 eV on average, or as much as their size. Of the 16 classical barriers on the curves, 8 were under 0.1 eV, and the rest were 0.12 to 2.3 eV. So a high barrier or a small cross-section here doesn't show that the real capture is slow."}, "known_error": "A random sample, of 69 levels of 25 defects, was repeated in HSE06 in a cell about twice as large, at one k-point. In gaps over 2 eV the levels moved by 0.3% of the gap on average, the relaxation energies by 1.5% of their mean and the barriers by 5% of theirs. In narrower gaps those were 1.3%, 7% and 27%, the last mostly in a few cases. Cross-sections typically moved under twofold, but at worst by over 10⁵ (in Ge). By the later, fuller set of those repeats, about one in nine distances between the minima, and one in seven Huang–Rhys factors, moved by 10% or more. Searching 26 crossings in all coordinates changed their barriers by about 20% of their mean, and lowered 5 by over 0.1 eV. In a small cell, VASP's HSE06 repeated 172 sums of the two relaxation energies to 0.3% of their mean in the wider gaps, and to 0.5% in the narrower. In one more it ended in another electronic state, and was 55% higher. A barrier that rests on an extended curve is rough. Searching 61 defects again, with three times the random moves, found a lower state at 7 of their 183 stable charges (4%).", "definitions": "Q is the mass-weighted distance along the straight line from the higher charge's minimum (x = 0) to the lower's (x = 1). A charge's relaxation energy is its energy at the other's structure above its own minimum. Its phonon energy is from the cell's curvature along Q about that minimum, and its Huang–Rhys factor counts the phonons in its relaxation. A barrier on the curves is the least classical energy at which the two states meet, with the carrier at its band's edge. Tunnelling or a crossing off the line can make a real activation energy far lower, and a repulsive centre's field adds to it. Marcus's is (released − λ)²/4λ, for the mean relaxation energy λ, where the two are within twofold. A capture is inverted if it releases more than the final charge's relaxation energy. Light's energies are vertical ones, between the level and that band's edge. They're given where they lie in the gap and both charges keep the carrier on the defect, and don't show that it glows. A width is at half height, for a Gaussian. It takes one vibration along the line for all those in the cell, and so is narrower than they would give wherever soft and stiff ones both take part. A cross-section is for direct capture by many phonons alone, into one final structure, and is the coefficient over √(3kT/m), with the density-of-states mass. It leaves out capture through excited or hydrogen-like states, other vibrations, Auger capture and light, so a real one can be far larger. The carrier is taken to be in its band, though many oxides trap holes by themselves. A host's atom between the sites, with an empty site beside it, has sometimes just swung aside by about 1 Å, with its bonds whole. A small v is a vacancy.", "notes_with_values_in_HSE06_unless_they_name_another_method": ["In this host HSE06 traps a hole with no defect, about 0.35 eV from its band's edge. So a defect binds one only by as much as its level is deeper than that.", "Some of these results are doubtful; see the notes after them."], "band_gap_eV": {"HSE06": 5.62, "DD-r²SCAN": 6.33, "HISS": 6.49, "r²SCAN": 4.47}, "level_above_valence_band_eV": {"HSE06": 2.05, "DD-r²SCAN": 2.19, "HISS": 2.63, "r²SCAN": 1.01}, "distance_between_the_minima_u½Å": {"HSE06": 4.39, "DD-r²SCAN": 4.59, "HISS": 4.65, "r²SCAN": 4.56}, "longest_move_of_an_atom_Å": {"HSE06": 0.72, "DD-r²SCAN": 0.75, "HISS": 0.77, "r²SCAN": 0.74}, "part_of_each_relaxation_energy_from_ions_beyond_the_cell_eV": 0.29, "states": [{"charge": 0, "net_spin_μB": 0, "structure_in_HSE06": "One O lies between the sites, with 1 O at 1.45 Å, 1 Ga at 1.91 Å and 1 Zr at 2.29 Å. One Ga lies 0.40 Å from a 7-fold site of Hf, with 5 O at 1.86 to 2.03 Å. One Ga lies on a 7-fold site of Hf, with 6 O at 1.89 to 2.45 Å. A 3-fold site of O is empty, 1.11 Å from the O, 2.39 Å from the Ga and 2.29 Å from the Ga.", "relaxation_energy_eV": {"HSE06": 2.82, "DD-r²SCAN": 2.92, "HISS": 3.66, "r²SCAN": 1.73}, "phonon_energy_meV": {"HSE06": 66, "DD-r²SCAN": 66, "HISS": 72, "r²SCAN": 59}, "Huang_Rhys_factor": {"HSE06": 42.0, "DD-r²SCAN": 44.0, "HISS": 50.0, "r²SCAN": 28.0}}, {"charge": -1, "net_spin_μB": 1, "structure_in_HSE06": "One Ga lies 0.30 Å from a 7-fold site of Hf, with 6 O at 1.90 to 2.15 Å. One Ga lies on a 7-fold site of Hf, with 5 O at 1.90 to 2.33 Å. Those two atoms are 3.98 Å apart.", "relaxation_is_a_rough_one_from_an_extended_curve_in": "HSE06, DD-r²SCAN, HISS and r²SCAN", "relaxation_energy_eV": {"HSE06": 4.12, "DD-r²SCAN": 4.29, "HISS": 4.63, "r²SCAN": 3.8}, "phonon_energy_meV": {"HSE06": 29, "DD-r²SCAN": 28, "HISS": 29, "r²SCAN": 26}, "Huang_Rhys_factor": {"HSE06": 140.0, "DD-r²SCAN": 150.0, "HISS": 150.0, "r²SCAN": 140.0}}], "electron_capture": {"reaction": "Ga_Hf–Ga_Hf(0) + e⁻ → Ga_Hf–Ga_Hf(-1)", "centre": "neutral", "energy_released_eV": {"HSE06": 3.57, "DD-r²SCAN": 4.14, "HISS": 3.86, "r²SCAN": 3.46}, "barrier_rests_on_an_extended_curve_in": "HSE06, DD-r²SCAN, HISS and r²SCAN", "barrier_on_the_curves_eV": {"HSE06": 0.03, "DD-r²SCAN": 0.0, "HISS": 0.04, "r²SCAN": 0.01}, "Marcus's_barrier_eV": {"HSE06": 0.0, "DD-r²SCAN": 0.02, "HISS": 0.0}, "no_cross_section": "No usable electron–phonon coupling was obtained."}, "hole_capture": {"reaction": "Ga_Hf–Ga_Hf(-1) + h⁺ → Ga_Hf–Ga_Hf(0)", "centre": "attractive", "energy_released_eV": {"HSE06": 2.05, "DD-r²SCAN": 2.19, "HISS": 2.63, "r²SCAN": 1.01}, "Marcus's_barrier_eV": {"HSE06": 0.14, "DD-r²SCAN": 0.14, "HISS": 0.14}, "no_cross_section": "No usable electron–phonon coupling was obtained."}, "agreement_between_methods": {"the_level_lies": {"in the gap's lower half": "HSE06, DD-r²SCAN, HISS and r²SCAN"}, "the_lower_barrier_on_the_curves_is": {"the electron's": "HSE06, DD-r²SCAN, HISS and r²SCAN"}, "the_electron's_capture_is": {"not inverted": "HSE06, DD-r²SCAN, HISS and r²SCAN"}, "the_hole's_capture_is": {"not inverted": "HSE06, DD-r²SCAN, HISS and r²SCAN"}, "range_of_λ_among_the_hybrids_as_percent_of_its_mean": 18}, "atoms_in_HSE06": {"orbital_that_takes_the_carrier": "By Löwdin's projections at x = 0.43 and one k-point, which can make like atoms differ, it has 46% on O1 (mostly p) and 39% on O2 (mostly p), and 2% on the half of the atoms that is furthest from the defect.", "bonds_and_near_distances_that_change_most_Å_from_0_to_-1": ["O2–O1 1.450 → 2.264", "O2–Ga1 2.434 → 2.145", "O2–Zr1 2.895 → 3.089", "Zr1–O1 2.293 → 2.188", "O3–Ga1 1.860 → 1.961", "O2–Hf1 2.136 → 2.043"], "columns": "atom | place at x = 0, in Å from the defect's middle | move to x = 1, in Å | moments at x = 0 and 1, in μB | Bader charges likewise", "nearest_atoms": ["Ga1 | 0.94 -1.60 0.57 | 0.09 0.17 -0.07 | 0.00 0.00 | 2.04 2.05", "Ga2 | -1.92 1.31 0.40 | 0.07 -0.01 0.02 | 0.00 0.01 | 2.01 2.02", "O1 | 1.01 -0.04 -0.53 | -0.72 0.01 -0.01 | 0.00 0.67 | -0.70 -0.91", "O2 | 2.45 -0.11 -0.62 | 0.09 -0.15 0.14 | 0.00 0.24 | -0.77 -1.23", "O3 | -0.47 -2.38 1.49 | 0.05 0.03 -0.06 | 0.00 0.00 | -1.36 -1.37", "O4 | -2.59 -0.24 -0.45 | 0.01 0.02 0.01 | 0.00 0.03 | -1.37 -1.36", "O5 | -3.13 2.32 1.47 | 0.01 0.00 -0.02 | 0.00 0.00 | -1.37 -1.37", "O6 | -1.19 0.34 1.94 | -0.02 0.02 0.07 | 0.00 0.00 | -1.35 -1.34", "O7 | -0.81 2.30 -0.87 | -0.05 0.10 -0.01 | 0.00 0.01 | -1.38 -1.37", "O8 | 2.16 -2.76 1.59 | 0.02 0.05 -0.02 | 0.00 0.00 | -1.38 -1.37", "O9 | 1.43 -0.40 2.09 | 0.00 0.04 0.02 | 0.00 0.00 | -1.36 -1.36", "O10 | 1.88 -2.62 -0.93 | -0.03 -0.04 -0.01 | 0.00 0.00 | -1.38 -1.38", "Zr1 | 0.61 1.34 -2.32 | -0.05 -0.04 0.06 | 0.00 0.00 | 2.74 2.74", "O11 | -0.47 2.77 1.63 | 0.00 -0.02 -0.01 | 0.00 0.00 | -1.36 -1.37", "Hf1 | 3.54 1.47 0.31 | -0.04 -0.10 -0.03 | 0.00 0.01 | 2.77 2.77", "O12 | 5.11 0.30 -0.49 | 0.09 0.02 0.02 | 0.00 0.01 | -1.38 -1.38"]}, "curves_in_HSE06": {"columns": "x | Q in u½Å | the cell's energy in eV above its own minimum, of Ga_Hf–Ga_Hf(0) | of Ga_Hf–Ga_Hf(-1). Brackets mark a point that the curve leaves out, as one charge's electrons are changing their state there or before it, and a dash one that wasn't obtained.", "points": ["-0.40 | -1.74 | 2.660 | –", "-0.31 | -1.38 | 1.449 | –", "-0.22 | -0.98 | 0.638 | –", "-0.14 | -0.62 | 0.226 | (3.834)", "0.00 | 0.00 | 0.000 | (3.549)", "0.14 | 0.63 | 0.158 | 2.626", "0.29 | 1.25 | 0.528 | 1.644", "0.43 | 1.88 | 0.994 | 0.931", "0.57 | 2.51 | 1.474 | 0.465", "0.71 | 3.14 | 1.912 | 0.185", "0.86 | 3.76 | 2.267 | 0.042", "1.00 | 4.39 | 2.533 | 0.000", "1.26 | 5.52 | (2.859) | 0.103", "1.64 | 7.19 | (3.332) | 0.570", "2.00 | 8.79 | – | 1.474", "2.29 | 10.05 | – | 2.697"]}, "host_crystal": {"primitive_cell_Å": ["0.0000 5.0511 0.0000", "-0.0077 0.0000 5.0781", "5.2654 0.0000 -0.0080"], "supercell_matrix": [[-2, 1, -1], [1, -2, -1], [-1, -2, 1]], "nearest_image_Å": 12.5, "means_over_directions_in_r²SCAN": {"optical_permittivity": 4.88, "static_permittivity": 23.6, "mean_longitudinal_optical_phonon_meV": 83}, "masses_of_one_band_and_valley_in_HSE06": {"electron": {"density_of_states": 1.8, "harmonic_mean": 1.8}, "hole": {"density_of_states": 2.5, "harmonic_mean": 1.7}}}, "notes_on_the_results": {"notes_with_values_in_HSE06_unless_they_name_another_method": ["At the other charge's structure Ga_Hf–Ga_Hf(0) has a lower electronic state than the one whose values are given: by 0.51 eV in HSE06 (net spin 2 μB), 0.72 eV in DD-r²SCAN (net spin 2 μB), 1.00 eV in HISS (net spin 2 μB) and 0.38 eV in r²SCAN (net spin 2 μB).", "Ga_Hf–Ga_Hf(-1) is never the lowest charge (a negative U), by at least 0.37 eV: 0 and -2 are equal at 1.68 eV from the valence band's edge.", "In HSE06, DD-r²SCAN, HISS and r²SCAN an atom moves by over 0.6 Å, so one straight vibration describes the change only roughly.", "In r²SCAN the relaxation energy of Ga_Hf–Ga_Hf(0) is from a calculated point that the curves leave out, where the carrier has partly spread. The extended curve passes above it, at 2.05 eV, since the spreading lowers that point and the extension can overshoot."]}, "run_times": ["HSE06 relaxation and search for lower electronic states in our DFT code, 3 runs (144 atoms): 31 to 45 s each on one H100.", "HSE06 in our DFT code: both charges' relaxations, the points of both curves, and the searches for lower electronic states (144 atoms): 268 s on one H100.", "HSE06 relaxation of the perfect supercell, and band edges in the primitive cell, in our DFT code (144 atoms): 24 s on one H200.", "HSE06 electron–phonon couplings with the band edges in our DFT code (144 atoms): 63 s on one H100.", "DD-r²SCAN in our DFT code: both charges' relaxations, the points of both curves, and the searches for lower electronic states (144 atoms): 459 s on one H100.", "DD-r²SCAN relaxation of the perfect supercell, and band edges in the primitive cell, in our DFT code (144 atoms): 24 s on one H200.", "HISS in our DFT code: both charges' relaxations, the points of both curves, and the searches for lower electronic states (144 atoms): 427 s on one H100.", "HISS relaxation of the perfect supercell, and band edges in the primitive cell, in our DFT code (144 atoms): 34 s on one H200.", "r²SCAN in our DFT code: both charges' relaxations, the points of both curves, and the searches for lower electronic states (144 atoms): 1,251 s on 32 vCPUs (AMD EPYC 9755).", "r²SCAN relaxation of the perfect supercell, and band edges in the primitive cell, in our DFT code (144 atoms): 17 s on 32 vCPUs (AMD EPYC)."]}